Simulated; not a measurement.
{"formula": "Pt2CrAl", "space_group": "P4/mmm", "property": "orbital make-up of the electronic states", "method": {"name": "r²SCAN, with Löwdin's projections of the states", "program": "our DFT code", "known_error": "In our tests on 61 crystals, our DFT code and VASP agreed within 0.05 eV on a centre and 1 point on a share nine times in ten, but another choice of orbitals often changes a share by 10 to 60% of itself, and typically moves a centre by 0.1 eV, or by 0.3 for an early metal's d and 0.7 for a metal's p."}, "notes": ["Our DFT code projects the states on free atoms' orbitals, made orthogonal by Löwdin's method, and our own script averages over energy, so counts and shares are approximate.", "A shell's centre is the mean energy of the middle 80% of its filled states, over all its element's atoms, and its marks are the means around their 10% and 90% points. Its count includes its share of the bonds, so a formally empty shell has one too.", "Energies are from the Fermi level, and states are counted down to −12 eV, or −17 for Cr 3d and Al 3p. A shell may have gaps between its marks, so its centre is a mean and needn't be a level. Weight in a distant band can pull a mark far out, and the centre too.", "Densities of states are of both spins, and are converged to about 5%, except beside narrow peaks and in dips. Those at the Fermi level are averaged over about 0.1 eV, so beside a steep edge they take in its tail.", "The rest of the states lies in shells that aren't named, such as most elements' outer s, or in no orbital, as between the atoms. Most metals' empty p shells aren't projected on, so their neighbours' counts and shares take in part of that weight.", "These states are calculated without spin–orbit coupling, which would split Pt 5d.", "The remaining notes are on the crystal's structure and ground state.", "r²SCAN puts the magnetic metals Cr, Fe and Co too low in energy beside many of their compounds, so one that has been made can seem unstable, most of all where that element is among its competing phases.", "r²SCAN can give a metal moments that are too large, or that the real one lacks, and can choose the wrong order."], "caution": "The crystal's structure or ground state is in some doubt; see the notes after the results.", "values": {"filled_shells": {"Pt 5d": {"electrons_per_atom": 9.0, "centre_eV": -4.15, "lower_mark_eV": -6.2, "upper_mark_eV": -1.9}, "Cr 3d": {"electrons_per_atom": 4.9, "centre_eV": -2.36, "lower_mark_eV": -5.5, "upper_mark_eV": -0.8}, "Al 3p": {"electrons_per_atom": 2.2, "centre_eV": -4.83, "lower_mark_eV": -7.9, "upper_mark_eV": -1.4}}, "states_at_the_fermi_level_per_eV_per_atom": 0.26, "mean_states_per_eV_per_atom_in_ranges_from_the_fermi_level": {"−1.5 to 0 eV": 0.66, "−0.3 to 0 eV": 0.25, "0 to 0.3 eV": 0.35, "0 to 1.5 eV": 0.52}, "shares_at_the_fermi_level_percent": {"Pt 5d": 41, "Cr 3d": 36, "Al 3p": 12, "the rest": 11}, "states_at_the_fermi_level_per_eV_per_atom_of_its_element": {"Pt 5d": 0.21, "Cr 3d": 0.38, "Al 3p": 0.12}}, "structure": {"cell": {"a": 4, "c": 3.656}, "sites": [["Pt", "2e", 0, 0.5, 0.5], ["Cr", "1a", 0, 0, 0], ["Al", "1c", 0.5, 0.5, 0]], "relaxed_in": "r²SCAN", "starting_structure": "a calculated one from the Alexandria database"}, "ground_state": {"method": "r²SCAN", "program": "our DFT code", "energy_above_hull_meV_per_atom": 61, "magnetic_order": "antiferromagnetic"}, "notes_on_the_results": {"notes": ["Within 1.5 eV of the Fermi level the density of states, per eV and atom and averaged over about 0.1 eV, is highest (1.55) at the lower end of that range. Within 1.5 eV of the Fermi level it is lowest (0.22) at −0.05 eV.", "The remaining notes are on the crystal's structure and ground state.", "Another structure of this formula, one built by analogy with a form of Pt₂MnAl, in space group I4/mmm, lies 36 meV per atom below the crystal.", "Against the structure on which the magnetic orders were first compared, the lowest one's relaxation strains the crystal by up to 1.7%."]}, "run_times": {"this_property": ["Our DFT code, r²SCAN single point with density of states (8 atoms, 9×9×9 k-mesh, 17×17×17 k-mesh for the density of states, spin-polarised): 42 s on 16 vCPUs (Intel Xeon)."]}}